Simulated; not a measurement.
{"formula": "Gd2MoO6", "space_group": "C2/c", "property": "vacancy", "of": {"defect": "Gd vacancy", "site": ["Gd", "4e", 0, 0.6349, 0.25], "charge": 0}, "method": {"name": "r²SCAN supercell, relaxed in a fixed cell", "program": "dft", "known_error": "In 25 pure metals the vacancy's energy was 0.3 eV from the measured one on average and up to 1.1 eV off, and five vacancies other than O's in compounds with a gap were 0.2 to 1.1 eV too low; no alloy or metallic compound was checked, and of magnetic compounds only two oxides, whose O vacancies were 0.3 and 0.9 eV too high."}, "notes": ["It is in an antiferromagnetic supercell of 72 atoms that repeats every 10.0 Å.", "In the compound the chemical potential of Gd is at most its element's, and wherever it is lower, the vacancy costs less by as much.", "Only the neutral defect was calculated, though in a crystal with a gap a charged one may cost less.", "An element's sites are numbered in the order in which the structure lists them.", "The remaining notes are on the crystal's structure and ground state.", "The gap in r²SCAN is typically 20 to 30% too narrow, by our tests.", "r²SCAN can choose the wrong magnetic order, or give one to a crystal that really has none."], "caution": "The crystal's structure or ground state is in some doubt; see the notes after the results.", "values": {"formation_energy_with_its_atom_put_in_its_element_eV": 11.12, "the_same_with_no_atom_moved_eV": 14.72, "element_as": "ferromagnetic hcp Gd (space group P6_3/mmc)", "change_of_net_moment_muB": 8.0}, "structure": {"cell": {"a": 16.542, "b": 11.184, "c": 5.421, "beta": 108.26}, "sites": [["Gd", "4e", 0, 0.1096, 0.25], ["Gd", "4e", 0, 0.6349, 0.25], ["Gd", "8f", 0.1689, 0.1166, 0.881], ["Mo", "8f", 0.1544, 0.3588, 0.4396], ["O", "8f", 0.073, 0.2367, 0.5862], ["O", "8f", 0.0808, 0.4668, 0.4848], ["O", "8f", 0.092, 0.0175, 0.0796], ["O", "8f", 0.1063, 0.2795, 0.1385], ["O", "8f", 0.2276, 0.2971, 0.736], ["O", "8f", 0.2337, 0.4469, 0.3619]], "relaxed_in": "r²SCAN", "starting_structure": "a calculated one from the Materials Project"}, "ground_state": {"method": "r²SCAN", "program": "dft", "energy_above_hull_meV_per_atom": 0, "magnetic_order": "antiferromagnetic", "kind_of_order_is_decided_in_this_method": false}, "notes_on_the_results": {"notes": ["Of the sites that DFT relaxed, the cheapest is Gd2. In the unrelaxed cell, electrons or holes crowd the bands, for which our own rough estimate has taken 0.39 eV off. Without such corrections, relaxing gains 3.99 eV.", "Relaxing moves the nearest atoms: 8 O by between 0.29 Å inwards and 0.36 Å outwards. That counts only the distance from the site, and the whole move is up to 1.12 Å. The distances that shorten by 0.4 Å or more, to under 3.6 Å, are 1 O–O from 3.42 to 1.32 Å, 4 Gd–O from 4.33 to 3.37 Å, 2 Gd–O from 4.23 to 3.55 Å, 4 O–O from 3.57 to 3.03 Å and 2 O–O from 4.68 to 3.53 Å.", "The crystal's gap in r²SCAN is 2.42 eV, and the vacancy leaves 1.0 empty states in it, about 1.7 eV above the valence band. Its filled levels lie up to about 0.3 eV above the valence band.", "A learned potential (PET-OMat) gave DFT its first guess. It also pushed the atoms around this vacancy to look for other minima, and the lowest that it reached in that way led DFT to the form that counts. Such a search can miss a still lower one. Four further starting structures for DFT, on one of the sites, had a new bond between two of the vacancy's anions. Those gave no clearly lower form. Also relaxed: Gd2 from a starting structure with bonded anions, 1.68 eV higher (its largest move is O's 1.63 Å and its shortest new contact is O–O at 1.31 Å); Gd2 from its first guess, 2.16 eV higher (its largest move is O's 0.41 Å); Gd2 from the undistorted crystal, 2.26 eV higher (its largest move is O's 0.26 Å); Gd2 from a starting structure with bonded anions, 2.57 eV higher; Gd2 from a starting structure with bonded anions, 3.06 eV higher; Gd2 from a starting structure with bonded anions, 3.68 eV higher. Further sites were relaxed only with that potential, which puts Gd1 higher, though it can misrank them, but can't rule out Gd3.", "The remaining notes are on the crystal's structure and ground state.", "The magnetic order is undecided, since the lowest states are too close to rank with confidence."]}, "run_times": {"this_property": ["The learned potential PET-OMat, relaxations of a supercell with a vacancy (71 atoms, 3 defect positions): 86 s on 16 vCPUs (AMD EPYC).", "r²SCAN relaxation in a fixed cell, 8 runs (9 k-points, spin-polarised): from 76 s (72 atoms, 7 steps) to 6.5 min (71 atoms, 25 steps) on 16 vCPUs (AMD EPYC), summing to 27 min.", "r²SCAN single point, 6 runs (spin-polarised): from 25 s (36 atoms, 18 k-points) to 81 s (71 atoms, 18 k-points) on 16 vCPUs (AMD EPYC), summing to 4.7 min.", "Together these used 8.9 vCPU-hours.", "Its runs, timed or not, include those on the perfect crystal, but not any shared ones behind its element's energy."]}}